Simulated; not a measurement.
{"formula": "SrPdF4", "space_group": "I4/mcm", "property": "band gap's change with temperature", "method": {"name": "the non-adiabatic theory of Allen, Heine and Cardona, with r²SCAN's electrons and harmonic phonons from displaced atoms in a supercell", "program": "VASP 6.6.1, with our DFT code for the Born charges, the electronic permittivity and the expansion's effect on the gap; UPET 0.3.1 for the learned potentials; phonopy 4.13.0 to test the phonons; and our own scripts for the force constants, the longest polar waves, Fröhlich's estimate and the expansion", "known_error": "In our tests on tetrahedral group IV, III–V and II–VI semiconductors, 12 slopes near 300 K were typically 12% off measurement, mostly too gentle, and 15 zero-point shifts 40% off (most against the values in Miglio et al., arXiv:2011.12765), mostly too large in size, but other crystals may err far more: in LiH the method missed nearly all of the gap's measured fall from 0 to 300 K."}, "notes": ["Each shift, and each change of the cell, is from the static crystal, whose atoms are at rest. A band edge's shift is positive upward in energy. The edges' wave vectors are the ground state's, and a real or warm crystal may order its valleys otherwise. Excitons, spin–orbit coupling and the phonons' anharmonicity are left out.", "The thermal expansion is by the quasi-harmonic approximation to first order, in the learned potential PET-OMAD, on a structure that the potential relaxed and DFT didn't. Its strains are put on the cell that is given, and DFT gives their effect on the gap.", "The phonons were calculated in one supercell, of 96 atoms and with one wave vector for its electrons, and interpolated to a mesh of 16×16×16, with a correction for longer polar waves.", "A broadening of the levels by 20 meV leaves the polar phonons' part of the slope unsure by about 20%, and usually too steep.", "Fröhlich's binding, αħω, is what the field of the polar phonons alone would give a carrier at its band edge, and is only for comparison. Its mass is the square of the mean of √m over directions and over the edge's bands, a polar phonon's energy from the edge.", "A band edge's k is in the reciprocal vectors of the cell that is given.", "The remaining notes are on the crystal's structure and ground state.", "In our tests on compounds of Rh, Ir, Pd, Pt or Au with oxygen or a halogen, the gap in r²SCAN was typically 30 to 50% narrower than HSE06's, which may itself be too wide."], "caution": "Some of these results are doubtful; see the notes after them.", "values": {"slope_at_300_K_meV_per_K": null, "zero_point_shift_meV": null, "shift_at_300_K_meV": null, "change_from_0_to_300_K_meV": null, "band_gap_at_300_K_in_r²SCAN_eV": null, "by_vibrations_at_a_fixed_lattice": {"slope_at_300_K_meV_per_K": -2.16, "zero_point_shift_meV": -847, "shift_at_300_K_meV": -1212}, "valence_edge_at_a_fixed_lattice": {"at": "the zone-boundary point k = (0.5, 0.5, 0)", "slope_at_300_K_meV_per_K": 1.13, "zero_point_shift_meV": 401, "shift_at_300_K_meV": 610}, "conduction_edge_at_a_fixed_lattice": {"at": "the zone-boundary point k = (0.5, 0.5, 0)", "slope_at_300_K_meV_per_K": -1.04, "zero_point_shift_meV": -446, "shift_at_300_K_meV": -602}, "frohlich_coupling": {"hole": 9.7, "electron": 5.8}, "frohlich_binding_meV": {"hole": 389, "electron": 232}, "frohlich_mass_m_e": {"hole": 6.1, "electron": 2.2}, "mean_electronic_permittivity": 2.6, "mean_static_permittivity": 5.8, "mean_polar_phonon_meV": 40, "mean_phonon_meV": 31, "rms_displacement_along_one_axis_pm": {"F": {"0 K": 6.5, "300 K": 11.7}, "Sr": {"0 K": 4.1, "300 K": 9.3}, "Pd": {"0 K": 3.7, "300 K": 8.6}}}, "structure": {"cell": {"a": 5.826, "c": 10.68}, "sites": [["Sr", "4a", 0, 0, 0.25], ["Pd", "4d", 0, 0.5, 0], ["F", "16l", 0.1699, 0.6699, 0.1318]], "relaxed_in": "r²SCAN", "starting_structure": "a calculated one from the Materials Project"}, "ground_state": {"method": "r²SCAN", "program": "our DFT code", "energy_above_hull_meV_per_atom": 0, "band_gap_eV": 1.68, "magnetic_order": "none"}, "notes_on_the_results": {"notes": ["By 300 K the gap moves by over half of itself, which is too much for a theory of second order.", "The expansion changes the volume by +1.06% at 0 K and +2.55% at 300 K, by which temperature it has changed a by +0.40% and c by +1.75%.", "That would move the gap by −8 meV at 0 K and −22 meV at 300 K, with a slope of −0.066 meV/K.", "A second learned potential, PET-MAD, gives its own expansion, likewise of a structure that it relaxed, which moves the gap by +1 meV at 0 K and +13 meV at 300 K, with a slope of +0.049 meV/K.", "The two potentials differ too much for either to be trusted.", "With that expansion the gap's shifts at 0 and 300 K would be −855 and −1234 meV, with a slope of −2.231 meV/K. Those totals are too unsure to be among the values, and the shifts at a fixed lattice aren't those of a real crystal.", "Halving that mesh moves the shifts at 0 and 300 K by 1 and 2 meV, and the slope by 0.01 meV/K.", "Another valley lies close to the valence edge, and may shift differently.", "A hole couples so strongly that it may well trap itself, which this theory leaves out.", "An electron couples so strongly that it may well trap itself, which this theory leaves out.", "In VASP's runs for the vibrations, the gap between the wave vectors of the ground state's edges is 1.61 eV before any shift."]}, "run_times": {"this_property": ["Our DFT code, r²SCAN single point, 8 runs (12 atoms): from 7 s (75 k-points) to 11 s (200 k-points) on 4 vCPUs (AMD EPYC), summing to 73 s.", "Our DFT code, r²SCAN DFPT permittivity and Born charges with their ground state (12 atoms, 75 k-points, further k-points of its own for the field's response): 12 s on 16 vCPUs (AMD EPYC).", "The learned potential PET-OMAD, relaxation, and quasi-harmonic phonons in supercells (12-atom unit cell): 88 s on 4 vCPUs (AMD EPYC).", "Our DFT code, r²SCAN single point with band energies, 7 runs (12 atoms, 75 k-points): from 8 s to 12 s (both of those: bands at 37 k-points) on 4 vCPUs (AMD EPYC), summing to 72 s.", "The learned potential PET-MAD, relaxation, and quasi-harmonic phonons in supercells (12-atom unit cell): 2.0 min on 4 vCPUs (AMD EPYC).", "Our DFT code, r²SCAN single point with band energies, 2 runs (12 atoms, 75 k-points, bands at 3 k-points): 6 to 8 s each on 4 vCPUs (AMD EPYC)."]}}